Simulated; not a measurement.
{"formula": "InTaS2", "space_group": "P6_3/mmc", "property": "electric field gradients and quadrupole couplings", "method": {"name": "r²SCAN", "program": "dft", "known_error": "In our tests on 74 crystals, 83 quadrupole couplings of various elements lay typically 10% from the measured ones, and within 25% four times in five, though small ones can be far off."}, "notes": ["The gradients are for atoms at rest. Vzz is the tensor's principal value of largest size. A coupling is the size of eQVzz/h, for the isotope's tabulated quadrupole moment Q (Stone, IAEA, INDC(NDS)-0833, 2021).", "Spin–orbit coupling is left out, which can move the gradients at and beside In and Ta. In our tests it moved some heavy elements' by next to nothing, and Bi's in Bi₂Se₃ by over half.", "The remaining notes are on the crystal's structure and ground state.", "A crystal with this formula and space group has been made, but this one began from another, predicted structure, and needn't have the same arrangement of atoms."], "caution": "Some of these results are doubtful; see the notes after them.", "values": {"sites": {"In": {"Vzz_1e21_V_per_m2": 6.09, "asymmetry": 0.0, "Vzz_axis": "along c (towards a neighbouring S)", "isotope": "115In", "quadrupole_coupling_size_MHz": 114, "highest_NQR_line_MHz": 19.0}, "Ta": {"Vzz_1e21_V_per_m2": -10.5, "asymmetry": 0.0, "isotope": "181Ta", "quadrupole_coupling_size_MHz": 805, "highest_NQR_line_MHz": 173}, "S": {"Vzz_1e21_V_per_m2": 0.96, "asymmetry": 0.0, "isotope": "33S", "quadrupole_coupling_size_MHz": 1.61, "highest_NQR_line_MHz": 0.805}}}, "structure": {"cell": {"a": 3.314, "c": 17.609}, "sites": [["In", "2a", 0, 0, 0], ["Ta", "2c", "1/3", "2/3", 0.25], ["S", "4e", 0, 0, 0.1618]], "relaxed_in": "r²SCAN", "starting_structure": "a calculated one from the Alexandria database"}, "ground_state": {"method": "r²SCAN", "program": "dft", "energy_above_hull_meV_per_atom": 0, "magnetic_order": "none"}, "notes_on_the_results": {"notes": ["At In, a coarser mesh of k-points changes the gradient by 5%.", "By Löwdin's projections, In's p orbital along the axis of Vzz holds 0.43 electrons, and the two across it 0.58 each on average. These counts move charge from anions to cations, so they compare only between sites with like neighbours, and to about 0.03 electron. In our tests an imbalance of under 0.2 electron followed the gradient poorly.", "At Ta and S, a coarser mesh of k-points may change the gradient by up to a quarter, or by 0.04 × 10²¹ V/m² where it is small."]}, "run_times": {"this_property": ["r²SCAN single point with electric field gradients (8 atoms, 3,125 k-points): 7 s on 16 vCPUs (AMD EPYC).", "r²SCAN single point with electric field gradients (8 atoms, 1,444 k-points): 11 s on 4 vCPUs (AMD EPYC).", "r²SCAN single point (8 atoms, 675 k-points): 18 s on 4 vCPUs (Intel Xeon).", "Together these used 3.8 vCPU-minutes."]}}